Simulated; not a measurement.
{"property": "core-level binding energies and their shifts (XPS)", "surface": "hydroxylated monoclinic HfO₂(-111), with 2.3 terminal OH and 2.3 bridging OH per nm²", "species": "What this step leaves on the surface.", "step": "β-hydride elimination, on hydroxylated monoclinic HfO₂(-111), with 2.3 terminal OH and 2.3 bridging OH per nm²: first Hf(NEtMe)₄ binds at O–H and loses NEtMe as HNEtMe; and in this step the grafted group's NEtMe gives a hydrogen to the central atom and leaves", "equation": "O–Hf(NEtMe)₃* → O–HfH(NEtMe)₂* + MeN=CHMe", "notation": "A star marks what is bound to the surface. The atoms before a grafted atom count the surface's hydrogens that its ligands have taken, and it may be bonded to more. NEtMe is ethylmethylamido.", "molecules": ["Hf(NEtMe)₄, tetrakis(ethylmethylamido)hafnium (TEMAH)"], "structure_from": "r²SCAN+rVV10 in our DFT code relaxed it, after a search with a learned potential. In that functional the step's energy is +1.97 eV, where a negative one is downhill. That doesn't show that the step occurs, and the product may have lower forms.", "series": ["Core levels after a step on several surfaces: first Hf(NEtMe)₄ binds at X–H and loses NEtMe as HNEtMe; and in this step the grafted group's NEtMe gives a hydrogen to the central atom and leaves, changing the surface", "Core levels after a step on hydroxylated monoclinic HfO₂(-111), with 2.3 terminal OH and 2.3 bridging OH per nm²: first HfL₄ binds at O–H and loses L as HL; and in this step the grafted group's L gives a hydrogen to the central atom and leaves, changing the ligand L"], "slab": "The slab was cut from the bulk crystal, with 3 trilayers, of which the lowest is held. Water was split on it, at places that were sought with the learned potential PET-MAD and ranked in r²SCAN+rVV10. Its back has the same ending, which is held too. Here its cell has 78 O, 37 Hf, 28 H, 6 C and 2 N in all, on 1.31 nm², which makes 0.76 of the added species per nm². A terminal OH can lean over to bridge two Hf at almost no change of energy, so an adsorbate can move it. On the like face of ZrO₂ every OH is bridging.", "definition": "A binding energy is the energy that takes one electron out of that atom's core shell, with the other electrons relaxed and the nuclei held, as in the main line of an X-ray photoelectron spectrum (XPS). It counts from the clean face's vacuum level, with the substrate's own lines held where they are on the clean face, as spectra are aligned in practice. A measured spectrum counts from the sample's Fermi level, and so lies several eV lower, so it's the distances between the lines here, the substrate's included, that compare with one. A shift is this line less the other, so that a positive one is a higher binding energy. Its initial-state part is the change in the depth of the shell's Kohn–Sham level without a hole, and its final-state part is the rest, which is negative where the hole is better screened. Satellites, multiplets and vibrations are left out.", "method": "Plane-wave PAW DFT in VASP 6.6.1, in r²SCAN, HSE06 and PBEsol, all on that one structure, with a cutoff of 450 eV, real-space projectors, Gaussian smearing of 0.05 eV, the Γ point, and the Coulomb kernel cut off across the vacuum. The PAW files are O, Hf_sv_GW, H, C and N_GW. Each energy is the difference of two self-consistent total energies, with and without the hole (ΔSCF). The hole is spherical and has no spin, and the rest of the core is frozen. The runs have no spin. The electron leaves the slab. Our own classical correction turns the thin slab, with a hole in every cell, into a thick solid with one hole. It treats the hole as a charge in a layered dielectric (after Komsa and Pasquarello, Phys. Rev. Lett. 110, 095505, 2013), whose permittivity is the slab's own answer to a field in r²SCAN. With a hole the bands' fillings are held, with few or no empty bands, so VASP's warnings of too few bands and of their order are expected. The energy is minimised until a step gains under 3 meV, or for at most 16 steps (twice, if those still gain over 30), in PBEsol from the ground state's orbitals, and then in each other functional from the last one's. That aims at the state which grows out of the ground state, though where the hole pulls an empty level down, electrons can drift into it. Charges are Bader's, from critic2, and count the hole's own. They're only a rough guide to a shift, since a hole makes its atom's basin swell, and the border between two atoms of one element moves easily. So a species' gain of Bader electrons overstates what the hole draws from the slab, most of all where its atom is bonded to the surface. A bond here is a distance within about 0.4 Å of the sum of two covalent radii.", "scale": "The calculation gives only differences, so each functional is made to match one measured line of each element, which no shift depends on: Hf 4f7/2 at 14.2 eV from the Fermi level in hafnium (as given by the X-Ray Data Booklet), with HSE06 made to match r²SCAN on HfCl4 gas instead; N 1s at 405.52 eV in NH3 gas (as given by Jana and Herbert, 2023); C 1s at 290.84 eV in CH4 gas (as given by Wang and Chong, 2025); O 1s at 539.9 eV in H2O gas (as given by Ozaki et al., 2016). ", "known_errors": "Our lab check was on OH, water and small molecules on oxides, half of them on TiO₂. r²SCAN missed 14 measured shifts between two lines of one element in one sample by 0.30 eV on average, or 11% of their mean size (HSE06 by 0.31 eV and PBEsol by 0.29 eV), and by 1.1 at most, and had the right sign in 14 of the 14 of 0.2 eV or more. It missed 4 distances between lines of unlike elements by 0.34 eV on average, or 0.16% (HSE06 by 0.26 eV and PBEsol by 0.53 eV), and by 0.5 at most. That met our own marks. It had no case like this one, with such a species on this sort of substrate, so these values' errors may be larger. A transition metal's own line in a compound is less sure: r²SCAN missed 6 measured shifts of Ti, Cr, Fe and Co between gases by 0.45 eV on average, or 18% (HSE06 by 0.30 eV). The scale of Hf is set in a metallic crystal, and carries over to other materials less well. On such scales r²SCAN's binding energies of gases were off from measurements by -0.1 to +0.1 eV for Sn, -1.2 to -0.3 eV for Ti, -1.1 to -0.3 eV for Cr, +0.3 to +0.4 eV for Fe and +0.2 to +0.9 eV for Co (at most 0.3%), and no other element was tested. A distance between such a line and another element's has that error too, and shifts between like compounds should be surer. On the molecules by which we chose the PAW files, r²SCAN's shifts differed on average from those of all-electron PySCF, whose whole core relaxes, by 0.04 eV for Hf (2%; 3 molecules; 0.25 eV in the final-state part alone), 0.04 eV for N (1%; 8 molecules; 0.02 eV in the final-state part alone), 0.05 eV for C (1%; 10 molecules; 0.03 eV in the final-state part alone) and 0.03 eV for O (2%; 8 molecules; 0.05 eV in the final-state part alone). In tests on a few insulators and semiconductors, a line moved by 0.03 eV on average and 0.16 at most with the holes twice as far apart, at the same coverage (21 holes, in PBEsol); by 0.03 eV on average and 0.10 at most with a thicker slab (9 holes, in PBEsol); by 0.01 eV on average and 0.08 at most with a finer k-mesh (15 holes, in PBEsol); by 0.03 eV on average and 0.13 at most with a cutoff of 600 eV and exact projectors (9 holes, in r²SCAN). Between our thin slabs of one compound, the distance of the substrate's own lines from each other varies by up to about 0.4 eV (0.7 in SrTiO₃). No shift of a surface species from a free molecule was checked against measurements, and such a one also has the error of the face's vacuum level. The lines are for this coverage, and include the field of the species in the other cells. In three PBEsol tests outside metals, a quarter of the coverage moved a line by 0.14 to 0.37 eV, or 14 to 27% of the species' change to the vacuum level. A line also depends on its structure: bonds 0.02 Å shorter moved one molecule's Hf 4f by 0.22 eV.", "substrate": {"about": "Its own lines are of a hole on one atom near the clean slab's middle, which is only 5 Å under its outermost atoms, moved by their initial-state shifts to the mean of that element's atoms there.", "binding_energy_eV": {"Hf 4f7/2": {"r²SCAN": 21.33, "HSE06": 21.31, "PBEsol": 20.97}, "O 1s": {"r²SCAN": 535.2, "HSE06": 535.2, "PBEsol": 535.35}}, "standard_deviation_of_those_atoms'_levels_in_r²SCAN_eV": {"Hf": 0.05, "O": 0.21}, "electronic_permittivity_in_the_slab's_middle_in_r²SCAN": 4.5, "change_of_the_vacuum_level_from_the_clean_face's_in_r²SCAN_eV": -0.47}, "lines": [{"line": "Hf 4f7/2", "atom": "Hf1", "which_is": "Hf in C6H17HfN2, bonded to H and 2 N, and to 2 O of the surface", "atoms_like_it_with_itself": 1, "bond_lengths_ang": {"H": [1.95], "N": [2.06, 2.17], "surface O": [1.9, 2.14]}, "height_over_the_clean_face's_outermost_heavy_atom_ang": 0.7, "binding_energy_eV": {"r²SCAN": 20.55, "HSE06": 20.54, "PBEsol": 20.25}, "shifts": [{"from": "the substrate's own line", "eV": {"r²SCAN": -0.78, "HSE06": -0.77, "PBEsol": -0.73}, "initial-state_part_in_r²SCAN_eV": -0.76, "final-state_part_in_r²SCAN_eV": -0.02}, {"from": "free Hf(NEtMe)4's Hf bonded to 4 N", "eV": {"r²SCAN": 0.42, "HSE06": 0.41, "PBEsol": 0.39}, "initial-state_part_in_r²SCAN_eV": 1.25, "final-state_part_in_r²SCAN_eV": -0.83}], "in_r²SCAN": {"bader_charge_without_and_with_the_hole_e": [2.36, 2.38], "species'_gain_of_bader_electrons_with_the_hole": 0.41, "correction_for_the_hole's_images_already_included_eV": 2.74}}, {"line": "N 1s", "atom": "N2", "which_is": "N in C6H17HfN2, bonded to 2 C and Hf, and to Hf of the surface", "atoms_like_it_with_itself": 1, "bond_lengths_ang": {"C": [1.48, 1.48], "Hf": [2.17], "surface Hf": [2.39]}, "height_over_the_clean_face's_outermost_heavy_atom_ang": 0.6, "binding_energy_eV": {"r²SCAN": 402.97, "HSE06": 403.08, "PBEsol": 403.12}, "shifts": [{"from": "free Hf(NEtMe)4's N bonded to 2 C and Hf", "eV": {"r²SCAN": 0.22, "HSE06": 0.27, "PBEsol": 0.18}, "initial-state_part_in_r²SCAN_eV": 1.2, "final-state_part_in_r²SCAN_eV": -0.98}], "in_r²SCAN": {"bader_charge_without_and_with_the_hole_e": [-1.3, -1.21], "species'_gain_of_bader_electrons_with_the_hole": 0.22, "correction_for_the_hole's_images_already_included_eV": 2.72}}, {"line": "C 1s", "atom": "C3", "which_is": "C in C6H17HfN2, bonded to 3 H and N", "atoms_like_it_with_itself": 2, "bond_lengths_ang": {"H": [1.09, 1.1, 1.1], "N": [1.45]}, "height_over_the_clean_face's_outermost_heavy_atom_ang": 3.3, "binding_energy_eV": {"r²SCAN": 290.54, "HSE06": 290.58, "PBEsol": 290.5}, "shifts": [{"from": "free Hf(NEtMe)4's C bonded to 3 H and N (the mean of 4 such atoms, at 290.79 eV in r²SCAN, which lie from 290.73 to 290.92)", "eV": {"r²SCAN": -0.25, "HSE06": -0.23, "PBEsol": -0.26}, "initial-state_part_in_r²SCAN_eV": 0.44, "final-state_part_in_r²SCAN_eV": -0.69}], "in_r²SCAN": {"bader_charge_without_and_with_the_hole_e": [0.41, -0.73], "species'_gain_of_bader_electrons_with_the_hole": 0.18, "range_of_the_like_atoms'_initial-state_shifts_from_this_one_eV": [0.0, 0.08], "correction_for_the_hole's_images_already_included_eV": 3.04}}, {"line": "N 1s", "atom": "N4", "which_is": "N in C6H17HfN2, bonded to 2 C and Hf", "atoms_like_it_with_itself": 1, "bond_lengths_ang": {"C": [1.45, 1.45], "Hf": [2.06]}, "height_over_the_clean_face's_outermost_heavy_atom_ang": 2.7, "binding_energy_eV": {"r²SCAN": 402.51, "HSE06": 402.57, "PBEsol": 402.69}, "shifts": [{"from": "free Hf(NEtMe)4's N bonded to 2 C and Hf", "eV": {"r²SCAN": -0.24, "HSE06": -0.24, "PBEsol": -0.24}, "initial-state_part_in_r²SCAN_eV": 0.56, "final-state_part_in_r²SCAN_eV": -0.8}], "in_r²SCAN": {"bader_charge_without_and_with_the_hole_e": [-1.32, -1.21], "species'_gain_of_bader_electrons_with_the_hole": 0.21, "correction_for_the_hole's_images_already_included_eV": 2.96}}, {"line": "C 1s", "atom": "C5", "which_is": "C in C6H17HfN2, bonded to 2 H, N and C", "atoms_like_it_with_itself": 2, "bond_lengths_ang": {"H": [1.1, 1.1], "N": [1.45], "C": [1.52]}, "height_over_the_clean_face's_outermost_heavy_atom_ang": 3.8, "binding_energy_eV": {"r²SCAN": 290.65, "HSE06": 290.7, "PBEsol": 290.66}, "shifts": [{"from": "free Hf(NEtMe)4's C bonded to 2 H, N and C", "eV": {"r²SCAN": -0.17, "HSE06": -0.16, "PBEsol": -0.17}, "initial-state_part_in_r²SCAN_eV": 0.53, "final-state_part_in_r²SCAN_eV": -0.7}], "in_r²SCAN": {"bader_charge_without_and_with_the_hole_e": [0.4, -0.72], "species'_gain_of_bader_electrons_with_the_hole": 0.16, "range_of_the_like_atoms'_initial-state_shifts_from_this_one_eV": [0.0, 0.18], "correction_for_the_hole's_images_already_included_eV": 3.1}}, {"line": "C 1s", "atom": "C6", "which_is": "C in C6H17HfN2, bonded to 3 H and C", "atoms_like_it_with_itself": 2, "bond_lengths_ang": {"H": [1.09, 1.09, 1.09], "C": [1.52]}, "height_over_the_clean_face's_outermost_heavy_atom_ang": 3.2, "binding_energy_eV": {"r²SCAN": 289.98, "HSE06": 290.01, "PBEsol": 289.97}, "shifts": [{"from": "free Hf(NEtMe)4's C bonded to 3 H and C", "eV": {"r²SCAN": -0.12, "HSE06": -0.1, "PBEsol": -0.14}, "initial-state_part_in_r²SCAN_eV": 0.55, "final-state_part_in_r²SCAN_eV": -0.67}], "in_r²SCAN": {"bader_charge_without_and_with_the_hole_e": [0.02, -1.11], "species'_gain_of_bader_electrons_with_the_hole": 0.11, "range_of_the_like_atoms'_initial-state_shifts_from_this_one_eV": [0.0, 0.18], "correction_for_the_hole's_images_already_included_eV": 3.07}}, {"line": "Hf 4f7/2", "atom": "Hf7", "which_is": "surface Hf bonded to 6 O, and to N of the species", "atoms_like_it_with_itself": 1, "bond_lengths_ang": {"O": [2.09, 2.09, 2.11, 2.12, 2.19, 2.28], "species N": [2.39]}, "height_over_the_clean_face's_outermost_heavy_atom_ang": -1.8, "binding_energy_eV": {"r²SCAN": 21.36, "HSE06": 21.37, "PBEsol": 20.98}, "shifts": [{"from": "the substrate's own line", "eV": {"r²SCAN": 0.03, "HSE06": 0.06, "PBEsol": 0.01}, "initial-state_part_in_r²SCAN_eV": 0.05, "final-state_part_in_r²SCAN_eV": -0.02}], "in_r²SCAN": {"bader_charge_without_and_with_the_hole_e": [2.65, 2.77], "correction_for_the_hole's_images_already_included_eV": 2.48}}, {"line": "O 1s", "atom": "O8", "which_is": "surface O bonded to 3 Hf, and to Hf of the species", "atoms_like_it_with_itself": 1, "bond_lengths_ang": {"Hf": [2.19, 2.2, 2.3], "species Hf": [2.14]}, "height_over_the_clean_face's_outermost_heavy_atom_ang": -1.3, "binding_energy_eV": {"r²SCAN": 535.2, "HSE06": 535.22, "PBEsol": 535.32}, "shifts": [{"from": "the substrate's own line", "eV": {"r²SCAN": -0.01, "HSE06": 0.03, "PBEsol": -0.03}, "initial-state_part_in_r²SCAN_eV": -0.01, "final-state_part_in_r²SCAN_eV": 0.0}], "in_r²SCAN": {"bader_charge_without_and_with_the_hole_e": [-1.35, -0.83], "correction_for_the_hole's_images_already_included_eV": 2.54}}, {"line": "Hf 4f7/2", "atom": "Hf9", "which_is": "surface Hf bonded to 6 O and H", "atoms_like_it_with_itself": 1, "bond_lengths_ang": {"O": [2.02, 2.07, 2.14, 2.17, 2.19, 2.2], "H": [2.03]}, "height_over_the_clean_face's_outermost_heavy_atom_ang": -1.6, "binding_energy_eV": {"r²SCAN": 21.29, "HSE06": 21.29, "PBEsol": 20.92}, "shifts": [{"from": "the substrate's own line", "eV": {"r²SCAN": -0.04, "HSE06": -0.02, "PBEsol": -0.05}, "initial-state_part_in_r²SCAN_eV": -0.07, "final-state_part_in_r²SCAN_eV": 0.03}], "in_r²SCAN": {"bader_charge_without_and_with_the_hole_e": [2.61, 2.73], "correction_for_the_hole's_images_already_included_eV": 2.48}}, {"line": "O 1s", "atom": "O10", "which_is": "surface O bonded to Hf, and to Hf of the species", "atoms_like_it_with_itself": 1, "bond_lengths_ang": {"Hf": [2.06], "species Hf": [1.9]}, "hydrogen_bonds": ["accepted from O, 2.03 Å from the H"], "height_over_the_clean_face's_outermost_heavy_atom_ang": 0.0, "binding_energy_eV": {"r²SCAN": 535.11, "HSE06": 535.09, "PBEsol": 535.24}, "shifts": [{"from": "the substrate's own line", "eV": {"r²SCAN": -0.09, "HSE06": -0.1, "PBEsol": -0.1}, "initial-state_part_in_r²SCAN_eV": -0.13, "final-state_part_in_r²SCAN_eV": 0.04}], "in_r²SCAN": {"bader_charge_without_and_with_the_hole_e": [-1.23, -0.74], "correction_for_the_hole's_images_already_included_eV": 2.64}}], "agreement_of_the_functionals": {"shifts_whose_sign_they_agree_on": 7, "shifts_whose_sign_they_disagree_on": 0, "other_shifts_within_0.1_eV_of_zero_in_one_or_more": 4, "their_mean_span": "0.04 eV, or 16% of the shifts' mean size"}, "clean_face's_top_atoms'_binding_energies_in_r²SCAN_eV": ["O bonded to H and Hf, 0.0 Å deep: 535.96", "Hf bonded to 7 O, 1.9 Å deep: 21.28", "Hf bonded to 7 O, 2.2 Å deep: 21.59", "O bonded to H and 2 Hf, 0.6 Å deep: 536.22", "O bonded to 3 Hf, 1.3 Å deep: 534.75", "O bonded to 3 Hf, 1.2 Å deep: 535.15", "Hf bonded to 6 O, 1.9 Å deep: 21.52", "O bonded to 4 Hf, 2.8 Å deep: 535.51", "O bonded to 3 Hf, 2.0 Å deep: 534.75", "O bonded to 3 Hf, 1.7 Å deep: 535.11", "O bonded to 3 Hf, 3.2 Å deep: 535.19"], "structure": {"about": "In Å, with z along the outward normal. The atoms with lines are numbered, and the rest of the species and the slab's nearest atoms follow.", "cell_ang": [[11.87, 0.0, 0.0], [-4.945, 11.033, 0.0], [0.0, 0.0, 26.0]], "atoms": ["Hf1 0.00 0.00 0.00", "N2 0.87 -1.98 -0.10", "C3 1.27 1.04 2.55", "N4 0.05 0.47 2.00", "C5 -0.98 0.41 3.02", "C6 -2.29 -0.15 2.51", "Hf7 0.87 -2.20 -2.49", "O8 0.50 -0.08 -2.08", "Hf9 1.38 1.92 -2.36", "O10 -1.76 -0.11 -0.70", "H 0.71 1.75 -0.45", "C 0.87 -4.25 1.00", "C 0.15 -2.93 0.78", "C 2.16 -1.60 0.50", "H 1.83 -4.12 1.51", "H 1.10 -4.75 0.06", "H 0.25 -4.92 1.60", "H -0.83 -3.12 0.34", "H 0.00 -2.46 1.76", "H 2.52 -0.64 0.07", "H 2.94 -2.33 0.28", "H 2.07 -1.49 1.59", "H -3.02 -0.20 3.32", "H -2.17 -1.15 2.10", "H -2.71 0.48 1.72", "H -0.62 -0.22 3.86", "H -1.14 1.41 3.45", "H 1.68 0.43 3.37", "H 1.10 2.06 2.94", "H 2.05 1.12 1.78", "O 2.64 3.45 -2.71", "H -2.70 -1.89 -0.95", "Hf -1.68 0.30 -2.72", "O 2.36 0.88 -3.86", "O 0.91 -2.38 -4.57", "O 1.98 -3.97 -2.65", "O -0.40 -3.78 -1.93", "O 2.90 -1.58 -2.44", "O -0.42 1.88 -3.52", "O 3.12 1.08 -1.38", "O 0.30 3.78 -1.95", "O 3.78 -4.09 -0.75", "O -1.19 -1.68 -3.31", "H 2.95 -5.59 -0.99", "O 2.42 -6.34 -1.38", "H 4.62 -4.18 -0.30", "Hf 0.72 -5.58 -2.43", "H 3.63 1.82 -0.96", "O -3.63 -0.26 -2.71", "O -3.21 -2.62 -1.36", "O -2.74 2.13 -2.52", "Hf 3.97 -3.41 -2.68", "Hf 4.08 0.03 -2.97", "Hf 1.54 5.28 -2.69"]}, "run_times": ["the ground state of a slab in VASP, in PBEsol and then r²SCAN and then HSE06, with its answer to a field (151 atoms): 3,054 s on 16 vCPUs (AMD EPYC).", "a core hole of a slab in VASP, in PBEsol and then r²SCAN and then HSE06, 10 runs (151 atoms): 1,823 to 3,669 s each on 16 vCPUs (AMD EPYC, Intel Xeon)."]}